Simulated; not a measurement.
{"film": "amorphous In–Ga–Zn oxide (In:Ga:Zn = 10:1:1)", "defect": "one added H", "series": "Added H atoms in amorphous In–Ga–Zn oxide (In:Ga:Zn = 10:1:1), from site to site", "method": "Plane-wave PAW DFT in our DFT code, at the one k-point (¼, ¼, ¼) and at the film's own fixed lattice. r²SCAN found the structures, with the middle of a smooth cutoff at 330 eV in the searches and then at 540 eV. HSE06, DD-PBE0 and HISS are single points at those structures, at 510 eV. DD-PBE0 has 1/ε∞ = 0.25 of exact exchange, by the film's calculated ε∞, and HISS is a double range-separated hybrid. An even number of electrons was relaxed without spin, and then tested for a lower magnetic state in r²SCAN, but in the hybrids only at saddles with a narrow gap. \"HSE06, relaxed\" is no single point, but has each structure converged again in HSE06. At each charge DFT relaxed starting structures about the site, and for a full shell that stayed there a learned potential proposed more. The lowest form at the site was taken, which needn't be the lowest in the cell. Where hops were searched, it then settled, step by step, into any lower minimum that it reaches with its electrons kept, either over less than 0.2 eV or, if that minimum is no hop away, by a way no higher than its lowest hop. Values are for the settled form unless they say otherwise. H was searched throughout one sphere, of radius 3.5 Å about an O, so its forms lie at different places. At +1 it's a hydroxyl. At −1 it was searched as H⁻ on metal, and separately as a hydroxyl beside two electrons that metals trap within 4.2 Å of the H, and a level takes the lower of those in each method unless it says otherwise. That second search mostly began by drawing two metals together as the O between them made way. It had no learned potential, hops or settling, so how fast its form arises is unknown, and charge 0 wasn't started from it. A hop moves an O or H by over 1.5 Å to another site, or changes what an H is bonded to. It keeps any trapped electrons at every minimum and saddle on its way, and in r²SCAN has a barrier back of at least 0.15 eV. Its barrier is r²SCAN's highest saddle over the start, with no zero-point energy or correction for images. Where it has several, those within 0.1 eV of that one were tested too, and some lower ones, as where its prefactor is large. Its rate adds the waiting time over any of them that lengthens the wait by a quarter or more in some method. An untested one may still be the slowest. A rate is along that one way, and counts no time in any minimum but the start. A hop's end may fall further. A single hop may be undone, so these aren't the activation energies of diffusion. Climbing-image nudged elastic bands (NEBs) ran towards the likeliest neighbouring minima. A saddle was sought at each hump, and any that converged was relaxed down both sides, until saddles, or NEBs with no hump, joined the two ends, or a few rounds had run. The lowest hops found are given, with each sort of end in turn. Rates are from harmonic transition-state theory with quantum modes and no thermal expansion, times Skodje and Truhlar's tunnelling factor for a parabolic barrier. A prefactor is one saddle's rate divided by exp(−barrier/kT), so it includes the zero-point energy, which the barrier leaves out. Every method's rate has r²SCAN's prefactor, in which any other mode within 15 cm⁻¹ of zero counts as 15. The modes are the whole cell's, at the lower cutoff. Structures and charges are r²SCAN's. In, Ga and Zn count as bonded to O within 2.65, 2.35 and 2.5 Å, and to H within 2.45, 2.2 and 2.25. A bond to O is broken or made if it passes that by 0.15 Å on both sides. Coordinates are in Å from the O, the vacant site, the H or the middle of two H.", "film's_making": "The film is modelled by 7 cubic, periodic and stoichiometric cells of 177 atoms, with no surface and no hydrogen of their own. A learned potential cooled each from a melt, at 30 K/ps from 1,900 to 700 K, at no pressure. Most compositions were cooled more slowly, but those like this one then tend to crystallise. 1 more of this film's cells was dropped for beginning to crystallise. r²SCAN relaxed the cells to zero pressure, though a cube keeps a shear stress of about 1 GPa, and aged them: it put a vacancy (neutral, and +2) or a proton at each O, or a hydride beside each metal atom, relaxed, undid that and relaxed again, and kept any form that was over 0.04 eV lower with no O–O or metal–metal bond. A wider search can still find lower ones. A sputtered or ALD film isn't made so, and its structure may differ.", "known_errors": "At 34 sites r²SCAN's search was repeated with twice the effort and another seed. Of their 50 lowest barriers, 37 stayed within 0.05 eV. The rest moved by a median of 24%, and three several-fold, mostly as the defect began in another form. At the full cutoff and with opposite finite differences, 12 hops' r²SCAN prefactors moved by 0.08 of a decade (root mean square; 20%), but the harmonic approximation itself wasn't tested. Converged again in cells eight times as large, in r²SCAN at the lower cutoff, 61 barriers moved by 0.10 eV (root mean square; 12% of their mean), and most where the defect rearranges the film widely. Nine more had saddles whose filled level lay over r²SCAN's conduction edge or within 0.3 eV of it, and at least four of those ionised. Even with their electrons kept at the defect, the nine fell by 25% on average (17% in HSE06 at those structures), and two by over 75%. At the same structures, 31 r²SCAN barriers differed in VASP by 0.05 eV (root mean square; 6%). Against the RPA at the same structures, 36 barriers of defects with H were on average 12% lower in r²SCAN, and 7 to 8% in HSE06 and DD-PBE0, while HISS's scattered by 12%. For 24 of bare vacancies, the root mean square difference was 5% in HSE06 and DD-PBE0, 10% in r²SCAN and 14% in HISS. ", "lab_check": "We found no measurement of single hops in a film, or of H⁻'s, so only H⁺'s long-range diffusion was tested. For H⁺ in crystalline In₂O₃, HSE06's diffusivity at 450 °C was 6 times the measured one, within our bar of 30 times, but its activation energy was 44% (0.21 eV) too high, which misses our bar of 25%. In amorphous InGaZnO₄, HSE06's diffusivity (a geometric mean of eight cells) was off from four measured ones by a factor of 12 (from the logarithms' root mean square), within the bar of 30, being about 12 times too low at 100 °C and 19 times too high at 400. Its activation energy was 54% (0.44 eV) over the slope through those four, which misses the bar of 25%, and the other methods' were 46 to 68% over. The search was widened after the first comparison, in which HSE06 had a factor of 14 and 61%. The four are from one study, by way of a later paper's figure, of films rich in H whose ratio we took to be 1:1:1, and don't lie on one line: deuterium's slope up to 200 °C is 0.89 eV, and H's from 300 °C is 1.29. In crystalline ZnO, where we set no bar as measured slopes disagree, HSE06's diffusivity at 300 °C was about 85 times two measured ones, which traps may lower. Models of films' anneals and transistors' drift that were built on like calculations have missed their tests against measurements.", "cell": {"atoms": "In60 Ga6 Zn6 O105", "side_Å": 13.36, "film's_density_g/cm³": 6.57}, "site": "cell 4, site 123, an O that was chosen at random, apart from its cell's others", "charges": [{"charge": "+1", "start": {"hydrogen_is": "a hydroxyl", "hydrogen": [{"nearest_O_Å": 1.002, "next_O_Å": 1.64, "between_those_O_Å": 2.63, "nearest_O's_metals": "In at 2.12 Å (6 O), In at 2.27 Å (5 O), In at 2.31 Å (6 O)", "Bader_charge_e": 0.63}]}, "search": "14 relaxations at neighbouring places, 27 NEBs and 39 saddles", "hops": [{"hop": "the proton moves to another O", "saddles_on_the_way": 1, "H_moves_Å": [1.86], "film's_change": {"furthest_move": "O by 0.69 Å", "move_over_0.5_Å": "1 O", "bonds_broken": "1 Ga–O", "bonds_made": "1 In–O"}, "saddle": {"its_unstable_mode_moves_most": "H", "hydrogen": [{"nearest_O_Å": 1.232, "next_O_Å": 1.25, "between_those_O_Å": 2.47, "nearest_O's_metals": "In at 2.06 Å (5 O), In at 2.13 Å (6 O)", "Bader_charge_e": 0.6}], "atoms_within_3.5_Å_of_the_moving_H_xyz": "H 0.00 0.00 0.00; O 1.07 0.47 0.40; O -0.99 -0.69 -0.34; In 0.32 -2.14 -1.18; In 1.18 -0.90 2.04; O -0.51 2.24 -1.08; O 1.08 -0.56 -2.31; In 0.62 2.42 0.90; In -2.27 0.90 -1.14; O -2.54 0.98 0.92; O 1.45 -2.51 0.57; O -1.04 -1.31 2.69; In -2.67 -1.04 1.39; In 0.24 1.16 -3.02; O 0.71 0.72 3.25", "imaginary_wavenumber_cm⁻¹": 1075}, "end": {"hydrogen_is": "a hydroxyl", "hydrogen": [{"nearest_O_Å": 0.978, "next_O_Å": 2.08, "between_those_O_Å": 3.0, "nearest_O's_metals": "In at 2.17 Å (5 O), In at 2.26 Å (6 O), In at 2.52 Å (6 O)", "Bader_charge_e": 0.58}]}, "end_over_the_start_eV": {"r²SCAN": 0.55, "HSE06": 0.53, "DD-PBE0": 0.53, "HISS": 0.46, "HSE06, relaxed": 0.53}, "barrier_eV": {"r²SCAN": 1.0, "HSE06": 0.98, "DD-PBE0": 0.98, "HISS": 0.97, "HSE06, relaxed": 0.97}, "barrier's_range_across_methods": {"eV": 0.03, "percent_of_their_mean": 3}, "zero-point_change_eV": -0.11, "rates": {"100 °C": {"prefactor_THz": 1200.0, "log10_of_the_rate_per_second": {"r²SCAN": 1.6, "HSE06": 1.9, "DD-PBE0": 1.8, "HISS": 2.0, "HSE06, relaxed": 2.0}, "range_in_decades": 0.4, "H's_rate_over_D's": 5.1}, "250 °C": {"prefactor_THz": 360.0, "log10_of_the_rate_per_second": {"r²SCAN": 4.9, "HSE06": 5.1, "DD-PBE0": 5.1, "HISS": 5.2, "HSE06, relaxed": 5.2}, "range_in_decades": 0.3, "H's_rate_over_D's": 3.0}, "400 °C": {"prefactor_THz": 210.0, "log10_of_the_rate_per_second": {"r²SCAN": 6.8, "HSE06": 7.0, "DD-PBE0": 7.0, "HISS": 7.1, "HSE06, relaxed": 7.1}, "range_in_decades": 0.2, "H's_rate_over_D's": 2.3}}}, {"hop": "the proton moves to another O", "saddles_on_the_way": 2, "at_the_highest": "a rearrangement on the way", "H_moves_Å": [2.33], "film's_change": {"furthest_move": "In by 0.95 Å", "move_over_0.5_Å": "1 In", "bonds_broken": "1 In–O", "bonds_made": "1 In–O"}, "saddle": {"its_unstable_mode_moves_most": "O", "hydrogen": [{"nearest_O_Å": 0.99, "next_O_Å": 1.86, "between_those_O_Å": 2.71, "nearest_O's_metals": "In at 2.18 Å (5 O), In at 2.23 Å (5 O), In at 2.43 Å (6 O)", "Bader_charge_e": 0.61}], "moving_O's_metals": "In at 2.18 Å (5 O), In at 2.23 Å (5 O), In at 2.43 Å (6 O)", "atoms_within_3.5_Å_of_the_moving_O_xyz": "O 0.00 0.00 0.00; H 0.80 -0.59 0.04; In -1.77 -1.25 -0.26; In -0.61 2.14 -0.12; In 1.20 0.34 2.09; O -1.19 -0.77 -2.26; O 2.01 -1.34 1.23; O 1.33 2.22 0.85; O -1.91 -1.15 1.84; In 0.84 -1.30 -2.56; O -0.47 1.10 3.01; O -0.47 2.45 -2.18; O 1.53 -2.67 -1.28; O -2.74 1.88 0.25; O -1.16 -3.18 0.26", "imaginary_wavenumber_cm⁻¹": 91}, "end": {"hydrogen_is": "a hydroxyl", "hydrogen": [{"nearest_O_Å": 0.965, "next_O_Å": 2.4, "between_those_O_Å": 2.69, "nearest_O's_metals": "In at 2.16 Å (5 O), In at 2.20 Å (6 O), In at 2.30 Å (6 O)", "Bader_charge_e": 0.56}]}, "end_over_the_start_eV": {"r²SCAN": 0.9, "HSE06": 0.89, "DD-PBE0": 0.89, "HISS": 0.89, "HSE06, relaxed": 0.9}, "barrier_eV": {"r²SCAN": 1.06, "HSE06": 1.04, "DD-PBE0": 1.04, "HISS": 1.03, "HSE06, relaxed": 1.04}, "barrier's_range_across_methods": {"eV": 0.03, "percent_of_their_mean": 3}, "zero-point_change_eV": -0.02, "rates": {"100 °C": {"prefactor_THz": 18.0, "log10_of_the_rate_per_second": {"r²SCAN": -1.1, "HSE06": -0.8, "DD-PBE0": -0.8, "HISS": -0.6, "HSE06, relaxed": -0.8}, "range_in_decades": 0.4, "H's_rate_over_D's": 1.1}, "250 °C": {"prefactor_THz": 17.0, "log10_of_the_rate_per_second": {"r²SCAN": 3.0, "HSE06": 3.2, "DD-PBE0": 3.2, "HISS": 3.3, "HSE06, relaxed": 3.2}, "range_in_decades": 0.3, "H's_rate_over_D's": 1.0}, "400 °C": {"prefactor_THz": 17.0, "log10_of_the_rate_per_second": {"r²SCAN": 5.3, "HSE06": 5.4, "DD-PBE0": 5.4, "HISS": 5.5, "HSE06, relaxed": 5.4}, "range_in_decades": 0.2, "H's_rate_over_D's": 1.0}}}, {"hop": "the proton moves to another O", "saddles_on_the_way": 2, "at_the_highest": "H turns on its O", "H_moves_Å": [3.03], "film's_change": {"furthest_move": "In by 0.83 Å", "move_over_0.5_Å": "1 In", "bonds_broken": "1 In–O", "bonds_made": "2 In–O"}, "saddle": {"its_unstable_mode_moves_most": "H", "hydrogen": [{"nearest_O_Å": 0.962, "next_O_Å": 2.26, "between_those_O_Å": 2.88, "nearest_O's_metals": "In at 2.12 Å (6 O), In at 2.15 Å (5 O)", "Bader_charge_e": 0.54}], "atoms_within_3.5_Å_of_the_moving_H_xyz": "H 0.00 0.00 0.00; O 0.04 0.85 -0.44; O 0.89 -0.32 2.05; In -0.96 -1.34 1.76; In 2.11 0.72 -1.01; In -1.44 2.11 0.40; O -0.75 -2.63 0.09; O 1.87 -1.41 -1.46; O -1.59 0.59 2.23; O -1.07 -0.85 -2.67; In 1.62 -3.04 -0.25; O -2.55 1.85 -1.51", "imaginary_wavenumber_cm⁻¹": 554}, "end": {"hydrogen_is": "a hydroxyl", "hydrogen": [{"nearest_O_Å": 0.991, "next_O_Å": 1.69, "between_those_O_Å": 2.55, "nearest_O's_metals": "In at 2.14 Å (5 O), In at 2.16 Å (6 O), In at 2.35 Å (6 O)", "Bader_charge_e": 0.59}]}, "end_over_the_start_eV": {"r²SCAN": 0.69, "HSE06": 0.76, "DD-PBE0": 0.77, "HISS": 0.87, "HSE06, relaxed": 0.76}, "barrier_eV": {"r²SCAN": 1.21, "HSE06": 1.33, "DD-PBE0": 1.34, "HISS": 1.54, "HSE06, relaxed": 1.33}, "barrier's_range_across_methods": {"eV": 0.33, "percent_of_their_mean": 24}, "zero-point_change_eV": -0.07, "rates": {"100 °C": {"prefactor_THz": 880.0, "log10_of_the_rate_per_second": {"r²SCAN": -1.4, "HSE06": -3.1, "DD-PBE0": -3.2, "HISS": -5.9, "HSE06, relaxed": -3.0}, "range_in_decades": 4.4, "H's_rate_over_D's": 1.4}, "250 °C": {"prefactor_THz": 750.0, "log10_of_the_rate_per_second": {"r²SCAN": 3.2, "HSE06": 2.0, "DD-PBE0": 2.0, "HISS": 0.0, "HSE06, relaxed": 2.1}, "range_in_decades": 3.1, "H's_rate_over_D's": 1.3}, "400 °C": {"prefactor_THz": 740.0, "log10_of_the_rate_per_second": {"r²SCAN": 5.8, "HSE06": 4.9, "DD-PBE0": 4.8, "HISS": 3.3, "HSE06, relaxed": 4.9}, "range_in_decades": 2.4, "H's_rate_over_D's": 1.3}}}]}, {"charge": "−1", "start": {"hydrogen_is": "H on metal", "hydrogen": [{"nearest_O_Å": 2.258, "its_metals": "In at 1.73 Å (4 O), In at 2.20 Å (5 O)", "Bader_charge_e": -0.39}]}, "search": "42 relaxations at neighbouring places, 20 NEBs and 26 saddles", "ionising": "It can give electrons to the conduction band, as it becomes a hydroxyl. In r²SCAN the lowest such way found has its top 0.56 eV over the start. That is only an upper bound, and has no rate, since the band lies well over its true edge at this k-point.", "hops": [{"hop": "H moves among the metals", "saddles_on_the_way": 2, "at_the_highest": "a rearrangement on the way", "H_moves_Å": [1.9], "film's_change": {"furthest_move": "O by 1.49 Å", "move_over_0.5_Å": "5 O and 1 Zn", "bonds_broken": "4 In–O and 1 Zn–O", "bonds_made": "4 In–O"}, "saddle": {"its_unstable_mode_moves_most": "H", "hydrogen": [{"nearest_O_Å": 2.476, "its_metals": "Zn at 1.76 Å (3 O), In at 2.17 Å (5 O)", "Bader_charge_e": -0.45}], "atoms_within_3.5_Å_of_the_moving_H_xyz": "H 0.00 0.00 0.00; Zn 1.06 0.16 -1.39; In -1.71 -1.03 -0.85; O -0.68 0.13 -2.38; In 0.60 2.19 1.18; O 1.90 -1.57 -1.07; O 0.02 2.59 -0.79; O 1.59 0.44 2.31; O -2.67 -0.21 1.07; O -1.31 1.86 1.99; O -0.54 -1.78 2.44; O -1.12 -2.94 -0.26; In -1.54 -0.08 3.00; In 1.60 -1.67 2.52; In 0.90 -3.26 -0.69; In -1.29 2.15 -2.40", "imaginary_wavenumber_cm⁻¹": 141}, "end": {"hydrogen_is": "H on metal", "hydrogen": [{"nearest_O_Å": 2.554, "its_metals": "Zn at 1.63 Å (3 O), In at 1.93 Å (5 O)", "Bader_charge_e": -0.44}]}, "end_over_the_start_eV": {"r²SCAN": 0.23, "HSE06": 0.36, "DD-PBE0": 0.36, "HISS": 0.48, "HSE06, relaxed": 0.39}, "barrier_eV": {"r²SCAN": 0.45, "HSE06": 0.59, "DD-PBE0": 0.59, "HISS": 0.76, "HSE06, relaxed": 0.62}, "barrier's_range_across_methods": {"eV": 0.31, "percent_of_their_mean": 52}, "zero-point_change_eV": -0.08, "rates": {"100 °C": {"prefactor_THz": 61.0, "log10_of_the_rate_per_second": {"r²SCAN": 7.7, "HSE06": 5.9, "DD-PBE0": 5.8, "HISS": 3.5, "HSE06, relaxed": 5.4}, "range_in_decades": 4.2, "H's_rate_over_D's": 1.4}, "250 °C": {"prefactor_THz": 38.0, "log10_of_the_rate_per_second": {"r²SCAN": 9.3, "HSE06": 7.9, "DD-PBE0": 7.9, "HISS": 6.2, "HSE06, relaxed": 7.6}, "range_in_decades": 3.0, "H's_rate_over_D's": 1.3}, "400 °C": {"prefactor_THz": 30.0, "log10_of_the_rate_per_second": {"r²SCAN": 10.1, "HSE06": 9.1, "DD-PBE0": 9.1, "HISS": 7.8, "HSE06, relaxed": 8.8}, "range_in_decades": 2.4, "H's_rate_over_D's": 1.2}}}, {"hop": "H moves among the metals", "saddles_on_the_way": 2, "H_moves_Å": [4.42], "film's_change": {"furthest_move": "O by 1.49 Å", "move_over_0.5_Å": "4 O", "bonds_broken": "2 In–O", "bonds_made": "3 In–O"}, "saddle": {"its_unstable_mode_moves_most": "H", "hydrogen": [{"nearest_O_Å": 2.527, "its_metals": "Zn at 1.72 Å (4 O), In at 2.37 Å (5 O)", "Bader_charge_e": -0.46}], "atoms_within_3.5_Å_of_the_moving_H_xyz": "H 0.00 0.00 0.00; Zn 0.10 0.73 -1.55; In 0.51 -0.97 2.11; O 0.54 1.20 2.16; O 0.50 -1.13 -2.27; In -0.13 -2.61 -1.07; O -1.63 -1.14 2.16; O -0.73 2.68 -1.09; O 0.73 -2.78 0.90; O -1.76 0.60 -2.49; In -2.89 -0.59 -1.21; O -2.14 -2.36 -0.51; O 1.79 1.17 -2.47; In -0.33 3.15 0.94; Ga 2.30 1.81 1.79", "imaginary_wavenumber_cm⁻¹": 43}, "end": {"hydrogen_is": "H on metal", "hydrogen": [{"nearest_O_Å": 2.451, "its_metals": "Ga at 1.70 Å (4 O), In at 1.99 Å (5 O)", "Bader_charge_e": -0.44}]}, "end_over_the_start_eV": {"r²SCAN": 0.44, "HSE06": 0.58, "DD-PBE0": 0.58, "HISS": 0.75, "HSE06, relaxed": 0.62}, "barrier_eV": {"r²SCAN": 0.64, "HSE06": 0.8, "DD-PBE0": 0.81, "HISS": 0.97, "HSE06, relaxed": 0.84}, "barrier's_range_across_methods": {"eV": 0.32, "percent_of_their_mean": 40}, "zero-point_change_eV": -0.08, "rates": {"100 °C": {"prefactor_THz": 22.0, "log10_of_the_rate_per_second": {"HSE06": 2.5, "DD-PBE0": 2.5, "HISS": 0.3, "HSE06, relaxed": 2.0}, "range_in_decades": 2.2, "H's_rate_over_D's": 1.4}, "250 °C": {"prefactor_THz": 14.0, "log10_of_the_rate_per_second": {"HSE06": 5.4, "DD-PBE0": 5.4, "HISS": 3.8, "HSE06, relaxed": 5.0}, "range_in_decades": 1.6, "H's_rate_over_D's": 1.3}, "400 °C": {"prefactor_THz": 11.0, "log10_of_the_rate_per_second": {"HSE06": 7.0, "DD-PBE0": 7.0, "HISS": 5.8, "HSE06, relaxed": 6.7}, "range_in_decades": 1.2, "H's_rate_over_D's": 1.2}}, "notes": ["At the saddle, in r²SCAN, the highest filled level lies over the conduction edge or within 0.3 eV of it, so in a larger cell the band may take its electrons."]}]}], "note_on_the_runs": "A run of rough relaxations has up to four, with the time of all and the steps of the longest.", "run_times": ["rough r²SCAN relaxations of a search, in our DFT code, 16 runs (178 atoms): 181 to 759 s each on 8 vCPUs (AMD EPYC).", "rough r²SCAN bands, with their saddles and descents, in our DFT code, 47 runs (178 atoms): 169 to 2,570 s each on 8 vCPUs (AMD EPYC, Intel Xeon).", "r²SCAN saddle search and single point, in our DFT code, 6 runs (178 atoms): 267 to 660 s each on 8 vCPUs (AMD EPYC).", "single points in HSE06, DD-PBE0, HISS, with the search for lower states, in our DFT code, 10 runs (178 atoms): 39 to 101 s each on one H200.", "HSE06 saddle search and single point, in our DFT code, 5 runs (178 atoms): 29 to 31 s each on one H200.", "r²SCAN relaxation and single point, in our DFT code, 5 runs (178 atoms): 222 to 309 s each on 8 vCPUs (AMD EPYC).", "HSE06 relaxation and single point, in our DFT code, 5 runs (178 atoms): 22 to 26 s each on one H200.", "the whole cell's rough r²SCAN force constants, by finite differences, in our DFT code, 7 runs (178 atoms): 205 to 254 s each on one H200.", "the whole cell's rough r²SCAN force constants, by finite differences, in our DFT code (178 atoms): 259 s on one H100.", "single points in r²SCAN, HSE06, DD-PBE0, HISS, with the search for lower states, in our DFT code, 2 runs (178 atoms): 44 to 46 s each on one H100."]}